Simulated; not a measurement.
{"formula": "BiRhSe", "space_group": "P2_13", "property": "point defect", "of": {"defect": "Bi vacancy"}, "method": {"name": "r²SCAN supercell at one k-point, searched from several starting structures in PBEsol, corrected for its size, and set against HSE06's band edges", "program": "VASP 6.6.1, with our DFT code for the band edges and the permittivity, and pydefect 0.10.1 for the correction", "known_error": "This sort of defect wasn't checked systematically, but donors' levels deeper than 0.1 eV were 0.4 eV from measured ones on average, and anion vacancies' 0.6 eV; formation energies were 0.5 eV off for Schottky and Frenkel pairs, nearly all in halides, and a like calculation of neutral oxygen vacancies was 0.8 eV off."}, "notes": ["Charges from +3 to −1 were calculated, in a supercell of 48 atoms whose images lie 11.0 Å apart. There, at one k-point, VASP relaxed 15 defect structures with PBEsol, and then, with r²SCAN, the best at each charge that the defect held. A relaxation stops, often at its first step in the second functional, once it is predicted to gain under 4 meV more in the first or 8 meV in the second, and that gain is counted. One that runs out of steps may have up to 50 meV left. The size correction (after Kumagai and Oba) uses a static permittivity of 35.", "The remaining notes are on the crystal's structure and ground state.", "The ground state's two gaps alone don't show whether spin–orbit coupling has inverted the bands.", "Without spin–orbit coupling, the gap in r²SCAN of a compound of Pb, Bi or Po can be far wider than the real one, as it is in PbTe and Bi₂Te₃.", "With spin–orbit coupling a gap in r²SCAN is usually too narrow, unless the bands are inverted, so it needn't be nearer the real one than the gap without."], "caution": "Some of these results are doubtful; see the notes after them.", "values": {"host_band_gap_eV": 0.7, "stable_charges": [2, 1, 0], "transition_levels": [{"charges": "+2/+1", "above_valence_band_eV": 0.06, "below_conduction_band_eV": 0.65}, {"charges": "+1/0", "above_valence_band_eV": 0.46, "below_conduction_band_eV": 0.24}], "formation_energy_with_fermi_level_at_valence_band_top_eV": {"+3": 2.56, "+2": 2.1, "+1": 2.15, "0": 2.61}, "formation_energy_with_fermi_level_in_mid_gap_eV": 2.5, "growth_for_these_energies": {"favours_the_defect": "most", "chemical_potentials_from_elements_at_0_K_eV": {"Bi": -0.58}, "in_equilibrium_with": ["elemental Rh", "solid Rh₂Se₃ from the Materials Project"]}, "opposite_growth": {"chemical_potentials_from_elements_at_0_K_eV": {"Bi": 0.0}, "in_equilibrium_with": ["elemental Bi"], "adds_to_formation_energy_eV": 0.58}, "unpaired_electrons": {"+2": 1, "+1": 0, "0": 1}}, "structure": {"cell": {"a": 6.34}, "sites": [["Bi", "4a", 0.3709, 0.3709, 0.3709], ["Rh", "4a", 0.0127, 0.0127, 0.0127], ["Se", "4a", 0.6219, 0.6219, 0.6219]], "relaxed_in": "r²SCAN", "starting_structure": "a calculated one from the Materials Project"}, "ground_state": {"method": "r²SCAN", "program": "our DFT code", "energy_above_hull_meV_per_atom": 0, "magnetic_order": "none"}, "notes_on_the_results": {"notes": ["Aligned by the mean electrostatic potential, HSE06's valence-band top lies 0.23 eV below r²SCAN's, and its conduction-band bottom 0.03 eV above r²SCAN's, whose gap is 0.44 eV with the supercell's settings. These values leave out spin–orbit coupling, which narrows the ground state's gap by 0.11 eV. Unless it is said below, a deep level stays put while those edges move, so its depth changes by that edge's shift.", "At a charge of 0 the electron has a wide orbital made of the band's own states, so that electron's energy is counted from the conduction-band bottom, and moves with it from r²SCAN to HSE06.", "At a charge of +1, its 3 nearest Rh (at first 2.70 Å away) move about 0.15 Å outwards, and its nearest Se (at first 2.76 Å away) moves about 0.3 Å inwards. At a charge of 0, with one unpaired electron and 55% of the atoms' spin on two Rh, its 3 nearest Rh (at first 2.70 Å away) move about 0.1 Å outwards, and its nearest Se (at first 2.76 Å away) moves about 0.25 Å inwards. At a charge of +2, with one unpaired electron and 67% of the atoms' spin on one Se and three Rh, its 3 nearest Rh (at first 2.70 Å away) move about 0.15 Å outwards, and its nearest Se (at first 2.76 Å away) moves by under 0.05 Å on average.", "The following capture's numbers are only for information, and aren't settled, since a carrier has a wide orbital, which so small a cell confines. At a charge of 0 the defect can capture a hole from the valence-band top, which frees 0.46 eV. The atoms then move, by 1.4 amu^½ Å in mass-weighted distance, and give 0.06 eV to phonons, so the emission peaks at 0.40 eV. They relax too little within the cell for the phonons' energy to be told from noise, but by a classical estimate the band is 0.13 eV wide at half its height at 300 K. As it came, that energy is 18 meV, for a Huang–Rhys factor of 3.5, which is only for information. The two states' parabolas cross 0.64 eV up, which is the classical barrier to capture without light. Any error in HSE06's gap passes into these energies.", "So near the valence-band top, and at so high a charge, (+2/+1) may not lie in the gap at all, given the error of the correction for the cell's size.", "At a charge of +3, where it isn't stable, the last carriers may be the band's own, which only so small a cell holds near the defect. The level (+2/+1) lies inside r²SCAN's own valence band, and would leave the gap if it moved with that edge to HSE06's. The level (+2/+1) lies so near the valence-band top that the charge +2 may not be stable."]}, "run_times": {"this_property": ["Our DFT code, HSE06 single point with band energies (12 atoms, 54 k-points, bands at 4 k-points): 3.2 min on 16 vCPUs (Intel Xeon).", "Our DFT code, HSE06 single point (12 atoms, 54 k-points): 29 s on 16 vCPUs (Intel Xeon).", "Our DFT code, r²SCAN single point with band energies (12 atoms, 5×5×5 k-mesh, bands at 4 k-points): 16 s on 4 vCPUs (Intel Xeon).", "Our DFT code, r²SCAN DFPT Γ-point phonons, permittivity and Born charges with their ground state (12 atoms, 250 k-points, 360-point k-mesh for the field's response in a reduced basis): 33 min on 16 vCPUs (Intel Xeon).", "pydefect, finite-size charge corrections, 18 runs: 2 to 5 s each on 4 vCPUs (AMD EPYC), summing to 52 s.", "Its runs, timed or not, include those on the perfect crystal, and any on an element, but not those behind its hull of competing phases."]}}